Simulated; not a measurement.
{"formula": "MgTiCo4", "space_group": "F-43m", "property": "magnetocrystalline anisotropy and orbital moments", "method": {"name": "r²SCAN with spin–orbit coupling, by second variation with a local stand-in for r²SCAN's exchange–correlation kernel in the spins' response", "program": "dft", "known_error": "We haven't tested its orbital moments against measurements."}, "notes": ["Orbital moments are means over a site's atoms, within atomic spheres, in second variation, and positive where parallel to the atom's spin.", "The finest k-mesh has 512 points, with 54 empty bands and a smearing of 0.1 eV.", "The remaining notes are on the crystal's structure and ground state.", "r²SCAN puts the magnetic metals Cr, Fe and Co too low in energy beside many of their compounds, so one that has been made can seem unstable, most of all where that element is among its competing phases.", "r²SCAN can give a metal moments that are too large, or that the real one lacks, and can choose the wrong order."], "structure": {"cell": {"a": 6.738}, "sites": [["Mg", "4a", 0, 0, 0], ["Ti", "4c", 0.25, 0.25, 0.25], ["Co", "16e", 0.6246, 0.6246, 0.6246]], "relaxed_in": "r²SCAN", "starting_structure": "a calculated one from the Alexandria database"}, "values": {"anisotropy_constant_MJ_per_m3": null, "spin_magnetisation_T": 0.79, "orbital_moments_μB": {"spins along a": {"Ti": -0.024, "Co": 0.074}}}, "ground_state": {"method": "r²SCAN", "program": "dft", "energy_above_hull_meV_per_atom": 26, "magnetic_order": "ferrimagnetic"}, "notes_on_the_results": {"notes": ["Spin–orbit coupling is added to the collinear state by second variation. In r²SCAN the spin moments within atomic spheres are Mg −0.07, Ti −0.83, Co 1.71 μB.", "The crystal and its order are cubic, so to second order in the coupling no direction is favoured. The fourth-order constant that is left isn't calculated. In a metal it is usually some hundredths of a MJ/m³, but can be much more where an atom has a large orbital moment."]}, "run_times": {"this_property": ["r²SCAN single point with force-theorem magnetic anisotropy (6 atoms, 8×8×8 k-mesh, spin-polarised): 40 s on 4 vCPUs (AMD EPYC)."]}}